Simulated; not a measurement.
{"formula": "La12Cu6O25", "space_group": "C2", "property": "magnetic ground state among collinear orders", "method": {"name": "r²SCAN", "program": "dft", "known_error": "On insulators without a U in our tests, it told rightly whether a magnet has a net moment or is an antiferromagnet in 124 of 135, missed measured ordered moments by 0.4 μB on average, and gave an order to 9 of 22 that really have none. Its competing phases and elements may have used one too. Put on one zero, their energies agreed within 0.13 meV per atom in nine of ten, but about one magnetic run in fifty ended in another state."}, "notes": ["The moments are spins alone, and a site's is that within a sphere whose radius is about 0.4 of its atom's shortest bond.", "A label such as Cu1 counts that element's sites, in the structure's order."], "caution": "Some of these results are doubtful; see the notes after them.", "structure": {"cell": {"a": 12.121, "b": 12.961, "c": 7.688, "beta": 108.57}, "sites": [["La", "4c", 0.0033, 0, 0.2456], ["La", "4c", 0.0006, 0.7217, 0.749], ["La", "4c", 0.1605, 0.2214, 0.5827], ["La", "4c", 0.1615, 0.2249, 0.0783], ["La", "4c", 0.1629, 0.5051, 0.5845], ["La", "4c", 0.1654, 0.5087, 0.0892], ["Cu", "4c", 0.0004, 0.3679, 0.7494], ["Cu", "4c", 0.1684, 0.8625, 0.5836], ["Cu", "4c", 0.1686, 0.862, 0.0839], ["O", "2a", 0, 0.3689, 0], ["O", "2a", 0, 0.6205, 0], ["O", "2a", 0, 0.8539, 0], ["O", "2b", 0, 0.3518, 0.5], ["O", "2b", 0, 0.8658, 0.5], ["O", "4c", 0.0005, 0.1789, 0.7408], ["O", "4c", 0.0062, 0.5452, 0.3161], ["O", "4c", 0.1521, 0.0451, 0.0939], ["O", "4c", 0.1659, 0.8632, 0.8367], ["O", "4c", 0.1643, 0.3674, 0.3327], ["O", "4c", 0.1654, 0.3791, 0.8359], ["O", "4c", 0.1684, 0.8543, 0.3299], ["O", "4c", 0.1738, 0.6968, 0.5945], ["O", "4c", 0.1681, 0.0302, 0.572], ["O", "4c", 0.2264, 0.6793, 0.1119]], "relaxed_in": "r²SCAN", "starting_structure": "a calculated one from the Alexandria database"}, "values": {"magnetic_order": "antiferromagnetic", "kind_of_order_is_decided_in_this_method": true, "net_moment_μB_per_formula_unit": 0.0, "site_moments_μB": {"Cu1": [0.41, -0.41], "Cu2": [0.75, -0.75], "Cu3": [0.38, -0.38], "O9": [0.04, -0.04], "O10": [0.05, -0.05], "O12": [0.04, -0.04], "O13": [0.13, -0.13], "O14": [0.12, -0.12]}, "list_of_orders": [{"order": "the ground state's order (spins opposed in all of the Cu1–Cu3 pairs at 3.78 Å, all of the Cu1–Cu1 pairs at 3.80 Å, all of the Cu1–Cu2 pairs at 3.80 Å, all of the Cu2–Cu3 pairs at 3.81 Å, all at 7.07 Å and none of the Cu2–Cu2 pairs at 7.08 Å)", "energy_meV_per_magnetic_atom": -5.5}, {"order": "spins opposed in all of the Cu1–Cu3 pairs at 3.78 Å, all of the Cu1–Cu1 pairs at 3.80 Å, all of the Cu1–Cu2 pairs at 3.80 Å, all of the Cu2–Cu3 pairs at 3.81 Å, none at 7.07 Å and all of the Cu2–Cu2 pairs at 7.08 Å (0.3 μB on Cu)", "energy_meV_per_magnetic_atom": -5.1}, {"order": "spins opposed in all of the Cu1–Cu1 pairs at 3.80 Å, all of the Cu1–Cu2 pairs at 3.80 Å and none of the Cu2–Cu2 pairs at 7.08 Å (0.2 μB on only 2/3 of the Cu)", "energy_meV_per_magnetic_atom": -2.3}, {"order": "spins opposed in all of the Cu2–Cu3 pairs at 3.81 Å, all at 7.07 Å and none of the Cu2–Cu2 pairs at 7.08 Å (0.3 μB on only 2/3 of the Cu)", "energy_meV_per_magnetic_atom": 0}]}, "ground_state": {"method": "r²SCAN", "program": "dft", "energy_above_hull_meV_per_atom": 40}, "notes_on_the_results": {"notes": ["By their coarse meshes of k-points, the list's energies can be several meV off.", "Spins are opposed in all of the Cu1–Cu3 pairs at 3.80 Å and in all of the Cu1–Cu2 pairs at 3.81 Å. The spins form alternating (101) layers, 2.7 Å apart. The pairs that O bridges at over 140° are Cu–O–Cu at 3.81 Å (169 to 178°) and 3.85 Å (168 to 179°), all opposed.", "This is the lowest state found from 45 collinear starts. The list's distances and energies, per Cu, are from rougher runs with fewer k-points, on the structure relaxed from parallel spins. With the two compared states relaxed and with the full k-points, this state lies 34 meV per Cu below the state that parallel spins led to. Some spins of a parallel start turned over by themselves, so there is no relaxed parallel state to compare with. The list leaves out further states, from −1.2 up.", "This order ends lower than in the list, after a relaxation that strains the crystal by up to 1.2% and shifts atoms by up to 0.14 Å.", "Without a U, the gap in r²SCAN of a compound with moments on an open d shell can be several times too narrow."]}}